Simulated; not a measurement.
{"formula": "Mo2Mn3Si", "space_group": "P6_3/mmc", "property": "electric field gradients and quadrupole couplings", "method": {"name": "r²SCAN", "program": "dft", "known_error": "In our tests on 74 crystals, none a known magnet or with a U, 83 quadrupole couplings lay typically 10% from the measured ones, but small ones can be far off, and in four salts with nearly degenerate d orbitals Fe's Mössbauer splittings were mostly 1.6 to 3 times too large."}, "notes": ["The gradients are for atoms at rest. Vzz is the tensor's principal value of largest size. A coupling is the size of eQVzz/h, for the isotope's tabulated quadrupole moment Q (Stone, IAEA, INDC(NDS)-0833, 2021).", "The remaining notes are on the crystal's structure and ground state.", "r²SCAN can give a metal moments that are too large, or that the real one lacks, and can choose the wrong order."], "caution": "Some of these results are doubtful; see the notes after them.", "structure": {"cell": {"a": 4.789, "c": 7.828}, "sites": [["Mo", "4f", "1/3", "2/3", 0.0682], ["Mn", "6h", 0.8281, 0.6562, 0.25], ["Si", "2a", 0, 0, 0]], "relaxed_in": "r²SCAN", "starting_structure": "a guess, made by putting other elements into another crystal's structure, and relaxing or resizing it with learned potentials"}, "values": {"sites": {"Mo": {"Vzz_1e21_V_per_m2": -5.28, "asymmetry": 0.2, "isotope": "95Mo", "quadrupole_coupling_size_MHz": 2.81, "highest_NQR_line_MHz": 0.836}, "Mn": {"Vzz_1e21_V_per_m2": -2.43, "asymmetry": 0.49, "Vzz_axis": "at right angles to c", "isotope": "55Mn", "quadrupole_coupling_size_MHz": 19.4, "highest_NQR_line_MHz": 5.57}, "Si": {"Vzz_1e21_V_per_m2": -3.5, "asymmetry": 0.07}}}, "ground_state": {"method": "r²SCAN", "program": "dft", "energy_above_hull_meV_per_atom": 54, "magnetic_order": "antiferromagnetic"}, "notes_on_the_results": {"notes": ["By Löwdin's projections, Mn's d orbitals hold 5.84 electrons, and dxy + dx²−y² − (dxz + dyz)/2 − dz² is −0.08, with z along the axis of Vzz. These counts move charge from anions to cations, so they compare only between sites with like neighbours, and to about 0.03 electron. A positive imbalance makes Vzz more positive, but uneven p orbitals, which aren't counted, often outweigh it.", "At Mo and Si, a coarser mesh of k-points may change the gradient by up to a quarter, or by 0.04 × 10²¹ V/m² where it is small.", "The gradients are those of the magnetic state, whose order, uneven filling of the orbitals or slight distortion can give a site a gradient or an asymmetry that the structure's symmetry forbids. Where it makes a site's atoms differ, the largest is given. Vzz runs from −2.43 to −2.11 at Mn. An NQR line leaves out the hyperfine field of that order, which would split it.", "The remaining notes are on the crystal's structure and ground state.", "In its magnetic order, a distortion shifts atoms by up to 0.04 Å, which is averaged out in the structure that is given."]}, "run_times": {"this_property": ["r²SCAN single point with electric field gradients, 2 runs (24 atoms, spin-polarised): 73 s (300 k-points) and 1.9 min (600 k-points) on 16 vCPUs (Intel Xeon).", "r²SCAN single point (24 atoms, 300 k-points, spin-polarised): 97 s on 16 vCPUs (Intel Xeon).", "Together these used 75 vCPU-minutes."]}}